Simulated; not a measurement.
{"material": "amorphous As₂₁Ge₁₅Te₄₉Se₁₅", "nominal_atomic_percent": {"As": 21.0, "Ge": 15.0, "Se": 15.0, "Te": 49.0}, "how_its_cells_were_made": "A learned potential (a NEP) cooled 6 melts of about 100 atoms (starting temperature 1200 K) at 0.7 K/ps, under 0.3 GPa, and another, PET-MAD, annealed them. VASP, in r²SCAN+rVV10 without spin, then relaxed each glass's atoms and volume at 0 K. The melts were cooled under a load, which was chosen to bring six trial glasses near their measured densities. So fast a quench leaves more disorder than a real glass has, and the composition may really crystallise or unmix.", "cell": "Number 4 of 6. One cell's values scatter about the glass's.", "atoms_in_the_cell": {"As": 22, "Ge": 15, "Se": 15, "Te": 50}, "structure": {"method": "A learned potential's quench, last relaxed in r²SCAN+rVV10 by our DFT code.", "cubic_cell_side_angstrom": 15.013, "positions_angstrom": {"As": [[6.39, 10.5, 14.66], [6.65, 13.39, 8.22], [13.11, 2.89, 6.8], [0.32, 11.67, 7.49], [2.76, 12.38, 3.28], [6.65, 10.56, 10.87], [0.1, 0.87, 11.11], [14.0, 6.11, 0.0], [9.5, 6.86, 14.0], [5.68, 3.08, 8.22], [10.62, 14.26, 6.67], [10.21, 0.17, 14.78], [3.55, 14.51, 2.01], [9.94, 6.34, 1.4], [7.86, 11.81, 1.21], [7.13, 11.82, 6.41], [0.99, 3.67, 3.89], [14.58, 11.9, 13.33], [2.06, 14.64, 12.01], [10.79, 8.04, 6.87], [12.15, 3.6, 2.86], [1.16, 12.37, 11.5]], "Ge": [[0.84, 1.4, 8.81], [9.58, 12.09, 6.04], [6.65, 6.31, 6.31], [0.26, 12.9, 0.49], [6.96, 13.94, 0.3], [2.48, 9.98, 14.52], [12.38, 6.88, 1.7], [12.9, 6.01, 8.91], [10.08, 3.49, 13.18], [1.06, 8.2, 7.93], [0.76, 4.61, 10.56], [7.51, 2.88, 1.22], [1.08, 6.15, 1.41], [7.45, 5.44, 13.36], [3.58, 14.4, 10.05]], "Se": [[10.89, 7.32, 9.14], [8.04, 3.51, 11.99], [0.55, 2.94, 12.25], [9.77, 3.32, 0.55], [12.9, 5.7, 3.72], [8.3, 14.58, 13.43], [1.45, 11.12, 1.69], [0.97, 3.73, 8.37], [11.11, 5.6, 12.77], [1.98, 3.94, 1.69], [7.25, 0.61, 1.99], [8.07, 12.2, 9.79], [14.24, 6.46, 10.82], [0.17, 9.65, 13.87], [2.87, 0.44, 8.04]], "Te": [[6.28, 13.48, 4.62], [3.92, 7.76, 3.38], [4.45, 13.79, 14.66], [7.92, 3.31, 3.8], [8.47, 0.32, 7.74], [4.82, 8.34, 5.97], [4.79, 2.38, 4.44], [5.92, 11.33, 2.92], [12.57, 9.38, 2.32], [12.05, 3.59, 9.16], [1.88, 10.0, 6.2], [10.65, 11.92, 11.63], [0.65, 13.32, 4.61], [10.51, 0.19, 4.25], [14.84, 9.86, 9.45], [5.8, 0.51, 10.87], [1.13, 7.4, 3.71], [7.5, 4.98, 8.43], [11.63, 1.37, 12.81], [13.89, 0.43, 7.37], [8.28, 10.16, 12.9], [3.43, 11.09, 11.91], [9.33, 8.86, 2.13], [2.19, 1.49, 4.75], [8.07, 6.02, 4.12], [7.18, 8.13, 9.8], [6.71, 8.29, 1.06], [13.4, 11.64, 5.65], [11.26, 12.77, 14.97], [13.14, 13.34, 1.91], [3.01, 7.38, 0.06], [3.33, 7.03, 8.68], [4.35, 4.38, 6.29], [12.07, 9.62, 11.89], [1.3, 0.21, 0.99], [12.15, 13.57, 9.81], [13.34, 3.66, 0.38], [10.72, 2.68, 5.78], [14.29, 6.62, 6.76], [11.28, 10.6, 7.5], [2.91, 5.89, 11.19], [8.24, 8.61, 6.71], [5.91, 7.19, 12.15], [4.58, 3.03, 10.66], [10.16, 12.12, 3.57], [10.26, 0.47, 10.29], [11.41, 9.41, 14.6], [13.98, 1.97, 3.73], [3.73, 11.92, 9.21], [5.75, 4.41, 0.09]]}}, "density": {"method": "The volume that VASP's r²SCAN+rVV10 gave after the learned potential's quench.", "known_error": "It was about 4% under the measured density in 32 chalcogenide glasses and films.", "g_per_cm3": 5.06}, "thermal_conductivity": {"method": "Calculated by the harmonic theory of Allen and Feldman, in r²SCAN+rVV10 without spin, by our plane-wave PAW DFT code. That relaxed the cell's atoms again at its volume, to 0.003 eV/Å, and found its force constants by perturbation theory, at 300 eV and Γ. They were interpolated to 4×4×4 wavevectors. The long-ranged forces of the Born charges are left out in this cell, where the filled and empty levels at that k-point, which may be a defect's, lie within 0.5 eV, and the levels there are smeared by 0.05 eV. A mode's diffusivity sums its couplings to the others by the heat flux, and we gave that sum's delta function a Gaussian's standard deviation of 0.3 meV, which is four spacings of the lower half of the modes. The modes have Bose–Einstein statistics, and the structure is frozen at every temperature. Anharmonicity, the long free paths of sound waves, any electrons' heat and a film's interfaces are left out.", "known_error": "It usually reads low, and it failed its check on changes. For about 35 chalcogenide glasses and films at room temperature, it gave a median of about 0.75 of the measured value, and 0.6 to 1.15 for eight in ten. Most bulk selenides read about 0.7, as did Ge₂Sb₂Te₅, the best-measured film, while one laboratory's films and two Te-rich glasses mostly read high. It followed the changes among bulk Ge–Ga–Se glasses, but among like tellurides it did worse than assuming none. Other temperatures are unchecked, and many such glasses soften or crystallise below 600 K.", "at_300_k_w_per_m_k": 0.124, "along_x_y_and_z_at_300_k_w_per_m_k": [0.127, 0.133, 0.111], "by_temperature_w_per_m_k": {"100 K": 0.117, "150 K": 0.121, "200 K": 0.122, "250 K": 0.123, "300 K": 0.124, "400 K": 0.124, "500 K": 0.124, "600 K": 0.124}}, "run_times": ["r²SCAN+rVV10 relaxation, perturbation theory and Allen–Feldman sums in our DFT code (102 atoms): 3,080 s on 16 vCPUs (AMD EPYC)."]}